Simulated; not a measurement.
{"formula": "Rb2TlSbCl6", "space_group": "P2_1/c", "property": "Bader charges", "method": {"name": "r²SCAN+rVV10, with Bader's analysis of the density", "program": "our DFT code", "known_error": "In our tests on over 100 crystals, our DFT code's and VASP's mean charges of an element differed by 0.01 e in the median, and by about 0.3 e at most, in perchlorates, where our DFT code's match a calculation with all the electrons."}, "notes": ["A Bader charge is not an oxidation state: in a salt it's usually smaller, and in an alloy it also counts how the atoms share the space.", "Our own script averages the atoms' charges, and gives any maximum of the density on a bond between two like atoms of a non-metal or metalloid to those atoms.", "The values leave out spin–orbit coupling.", "The remaining notes are on the crystal's structure and ground state.", "Without spin–orbit coupling, the gap in r²SCAN+rVV10 of a halide of Tl or Pb is typically about 10% too narrow.", "With spin–orbit coupling a gap in r²SCAN+rVV10 is usually too narrow, so it needn't be nearer the real one than the gap without."], "values": {"mean_charges_e": {"Rb": 0.88, "Tl": 0.74, "Sb": 1.69, "Cl": -0.7}, "mean_basin_volumes_Å3": {"Rb": 28.7, "Tl": 31.0, "Sb": 18.4, "Cl": 35.2}}, "structure": {"cell": {"a": 7.318, "b": 8.161, "c": 12.877, "beta": 122.85}, "sites": [["Rb", "4e", 0.2132, 0.0871, 0.7506], ["Tl", "2a", 0, 0, 0], ["Sb", "2d", 0.5, 0, 0.5], ["Cl", "4e", 0.1504, 0.1684, 0.4512], ["Cl", "4e", 0.281, 0.7181, 0.4403], ["Cl", "4e", 0.3836, 0.039, 0.2678]], "relaxed_in": "r²SCAN+rVV10", "starting_structure": "a calculated one from the Alexandria database"}, "ground_state": {"method": "r²SCAN+rVV10", "program": "our DFT code", "energy_above_hull_meV_per_atom": 25, "magnetic_order": "none"}, "run_times": {"this_property": ["Our DFT code, r²SCAN+rVV10 single point with Bader charges (20 atoms, 60 k-points): 27 s on 16 vCPUs (Intel Xeon)."]}}